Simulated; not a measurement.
{"formula": "Mg2Ag4In", "space_group": "P1", "property": "orbital make-up of the electronic states", "method": {"name": "r²SCAN, with Löwdin's projections of the states", "program": "our DFT code", "known_error": "In our tests on 61 crystals, our DFT code and VASP agreed within 0.05 eV on a centre and 1 point on a share nine times in ten, but another choice of orbitals often changes a share by 10 to 60% of itself, and typically moves a centre by 0.1 eV, or by 0.3 for an early metal's d and 0.7 for a metal's p."}, "notes": ["Our DFT code projects the states on free atoms' orbitals, made orthogonal by Löwdin's method, and our own script averages over energy, so counts and shares are approximate.", "A shell's centre is the mean energy of the middle 80% of its filled states, over all its element's atoms, and its marks are the means around their 10% and 90% points. Its count includes its share of the bonds, so a formally empty shell has one too.", "Energies are from the Fermi level, and states are counted down to −12 eV, or −17 for In 5s and In 5p. A shell may have gaps between its marks, so its centre is a mean and needn't be a level. Weight in a distant band can pull a mark far out, and the centre too.", "Densities of states are of both spins, and are converged to about 5%, except beside narrow peaks and in dips. Those at the Fermi level are averaged over about 0.1 eV, so beside a steep edge they take in its tail.", "These states are calculated without spin–orbit coupling, which would split In 5p."], "caution": "Some of these results are doubtful; see the notes after them.", "values": {"filled_shells": {"Ag 4d": {"electrons_per_atom": 9.9, "centre_eV": -5.1, "lower_mark_eV": -6.1, "upper_mark_eV": -4.0}, "In 5s": {"electrons_per_atom": 1.5, "centre_eV": -5.9, "lower_mark_eV": -8.2, "upper_mark_eV": -1.5}, "In 5p": {"electrons_per_atom": 3.1, "centre_eV": -2.84, "lower_mark_eV": -6.1, "upper_mark_eV": -0.5}}, "states_at_the_fermi_level_per_eV_per_atom": 0.29, "mean_states_per_eV_per_atom_in_ranges_from_the_fermi_level": {"−1.5 to 0 eV": 0.32, "−0.3 to 0 eV": 0.3, "0 to 0.3 eV": 0.3, "0 to 1.5 eV": 0.26}, "shares_at_the_fermi_level_percent": {"In 5p": 31, "Ag 4d": 7, "In 5s": 3, "the rest": 59}, "states_at_the_fermi_level_per_eV_per_atom_of_its_element": {"Ag 4d": 0.037, "In 5s": 0.067, "In 5p": 0.63}}, "structure": {"cell": {"a": 7.098, "b": 7.139, "c": 7.165, "alpha": 105.61, "beta": 102.92, "gamma": 119.89}, "sites": [["Mg", "1a", 0, 0, 0], ["Mg", "1a", 0.0752, 0.6147, 0.5871], ["Mg", "1a", 0.3888, 0.4654, 0.9749], ["Mg", "1a", 0.5768, 0.7093, 0.5138], ["Ag", "1a", 0.0725, 0.4311, 0.1962], ["Ag", "1a", 0.2083, 0.7576, 0.0168], ["Ag", "1a", 0.2094, 0.2564, 0.4991], ["Ag", "1a", 0.3758, 0.9547, 0.4666], ["Ag", "1a", 0.517, 0.2908, 0.2733], ["Ag", "1a", 0.5579, 0.0734, 0.9007], ["Ag", "1a", 0.8713, 0.7012, 0.2381], ["Ag", "1a", 0.9107, 0.2184, 0.7319], ["In", "1a", 0.6949, 0.4632, 0.7586], ["In", "1a", 0.7188, 0.0199, 0.2711]], "relaxed_in": "r²SCAN", "starting_structure": "a calculated one from the Alexandria database"}, "ground_state": {"method": "r²SCAN", "program": "our DFT code", "energy_above_hull_meV_per_atom": 78, "magnetic_order": "none"}, "notes_on_the_results": {"notes": ["Within 1.5 eV of the Fermi level the density of states, per eV and atom and averaged over about 0.1 eV, is highest (0.36) at −0.45 eV. Within 1.5 eV of the Fermi level it is lowest (0.20) at the upper end of that range.", "The rest of the states lies in shells that aren't named, such as most elements' outer s, or in no orbital, as between the atoms. At the Fermi level it is so large that the named shells are a poor description. Most metals' empty p shells aren't projected on, so their neighbours' counts and shares take in part of that weight."]}, "run_times": {"this_property": ["Our DFT code, r²SCAN single point with density of states (14 atoms, 252 k-points, 1,452-point k-mesh for the density of states): 7.8 min on 16 vCPUs (Intel Xeon)."]}}